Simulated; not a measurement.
{"formula": "TaB", "space_group": "Cmcm", "property": "phonon spectrum", "method": {"name": "harmonic phonons by finite displacements in r²SCAN", "program": "The DFT code for the forces and phonopy 4.13 for the interpolation, with our own scripts for the force constants and sums", "known_error": "In our tests on crystals that r²SCAN makes metals without moments, the entropy at 298 K was typically 2% from the measured one and at worst 13% too low (13 crystals), the highest optical frequency at Γ, without any longitudinal shift, typically 4% and at worst 14% (14), and the zone's boundary wasn't tested."}, "notes": ["The force constants are from frozen waves at 12 distinct wavevectors, on a superlattice that is at least 9 Å across.", "The electrons are smeared by 0.15 eV, which weakens any anomaly that comes from the Fermi surface.", "On a superlattice under 10 Å across the displacements may be off by 5% or more, since it has few of the long waves on which they rest.", "The sums over the modes are given whether or not the crystal survives to each temperature, and leave out anharmonicity, thermal expansion and the electrons' part.", "The k-points can move a metal's low modes far: in our tests a denser mesh raised one by half in one metal, and made a large imaginary one real in another.", "An instability that the Fermi surface causes between the calculated wavevectors could be missed, as could a weak one to a uniform strain.", "The Debye temperature is that of a Debye spectrum with the same mean frequency, and can lie far from the usual one, which rests on the sound waves.", "The dispersion's lines are in the reciprocal axes of the conventional cell, and run from Γ up to the wave that doubles the primitive cell. A point with * is interpolated, which is least sure for the lowest branches, and can make a real mode imaginary. On a superlattice under 10 Å across, a low mode with * can be off by half or more, as one was in our test of HfVGe.", "Wavevectors q are in the reciprocal axes of the conventional cell.", "The values leave out spin–orbit coupling."], "values": {"has_imaginary_modes": false, "highest_frequency_cm-1": 675, "optical_frequencies_at_gamma_cm-1": [169, 174, 217, 487, 507, 566, 587, 593, 602], "frequencies_at_zone_boundary_cm-1": {"q = (1, 0, 0)": [131, 131, 138, 144, 182, 195, 484, 512, 573, 579, 607, 618], "q = (1/2, 1/2, 0)": [157, 164, 175, 185, 188, 198, 475, 491, 582, 628, 633, 673], "q = (1, 0, 1/2)": [159, 159, 173, 173, 226, 226, 526, 526, 586, 586, 654, 654], "q = (0, 0, 1/2)": [167, 167, 174, 174, 214, 214, 504, 504, 583, 583, 663, 663], "q = (1/2, 1/2, 1/2)": [173, 173, 186, 186, 208, 208, 531, 531, 633, 633, 643, 643]}, "dispersion_cm-1": {"(ζ, 0, 0)": {"ζ = 0": [0, 0, 0, 169, 174, 217, 487, 507, 566, 587, 593, 602], "ζ = 1/4*": [105, 110, 135, 182, 183, 208, 486, 489, 566, 609, 619, 635], "ζ = 1/2": [163, 166, 176, 177, 187, 196, 471, 490, 580, 630, 633, 674], "ζ = 3/4*": [143, 152, 155, 160, 185, 195, 486, 496, 601, 607, 619, 627], "ζ = 1": [131, 131, 138, 144, 182, 195, 484, 512, 573, 579, 607, 618]}, "(0, ζ, 0)": {"ζ = 0": [0, 0, 0, 169, 174, 217, 487, 507, 566, 587, 593, 602], "ζ = 1/4*": [38, 41, 63, 170, 173, 219, 486, 507, 581, 585, 593, 604], "ζ = 1/2": [73, 77, 116, 168, 169, 219, 485, 510, 579, 590, 605, 608], "ζ = 3/4*": [106, 109, 156, 157, 159, 210, 484, 512, 574, 584, 608, 617], "ζ = 1": [131, 131, 138, 144, 182, 195, 484, 512, 573, 579, 607, 618]}, "(0, 0, ζ)": {"ζ = 0": [0, 0, 0, 169, 174, 217, 487, 507, 566, 587, 593, 602], "ζ = 1/8*": [53, 58, 80, 172, 182, 214, 501, 504, 562, 585, 592, 619], "ζ = 1/4*": [104, 108, 146, 177, 200, 206, 491, 537, 564, 580, 589, 654], "ζ = 3/8*": [144, 146, 177, 187, 198, 214, 491, 524, 579, 586, 618, 675], "ζ = 1/2": [167, 167, 174, 174, 214, 214, 504, 504, 583, 583, 663, 663]}}, "density_of_states": {"bin_width_cm-1": 40, "percent_of_modes": [0, 1, 3, 9, 28, 9, 0, 0, 0, 0, 0, 1, 10, 6, 11, 14, 9]}, "mean_frequency_cm-1": 377, "mean_frequency_by_element_cm-1": {"Ta": 177, "B": 578}, "debye_temperature_of_the_mean_frequency_K": 724, "widest_gap_cm-1": 245, "branch_groups": [{"branches": 6, "range_cm-1": [0, 226], "kinetic_energy_percent": {"Ta": 99}}, {"branches": 6, "range_cm-1": [471, 675], "kinetic_energy_percent": {"B": 99}}], "zero_point_energy_meV_per_atom": 70.2, "vibrational_free_energy_meV_per_atom": {"50 K": 70, "100 K": 69, "200 K": 60, "298 K": 45, "600 K": -38, "1000 K": -202}, "vibrational_entropy_J_per_K_mol_atoms": {"50 K": 0.8, "100 K": 4.3, "200 K": 11.9, "298 K": 18.5, "600 K": 33.2, "1000 K": 45.3}, "isochoric_heat_capacity_J_per_K_mol_atoms": {"50 K": 2.4, "100 K": 7.9, "200 K": 14.4, "298 K": 18.5, "600 K": 22.9, "1000 K": 24.2}, "isochoric_specific_heat_at_298_K_J_per_g_K": 0.193, "mean_on_site_force_constant_N_per_m": {"Ta": 361, "B": 216}, "rms_displacement_along_one_axis_at_298_K_Å": {"Ta": 0.041, "B": 0.06}, "rms_displacement_along_one_axis_at_0_K_Å": {"Ta": 0.024, "B": 0.053}, "rms_displacement_by_axis_at_298_K_Å": {"Ta": {"a": 0.043, "b": 0.041, "c": 0.04}, "B": {"a": 0.058, "b": 0.063, "c": 0.059}}}, "measured": ["Measured: heat capacity 47.34 J/(mol K) (CrB type).", "Measured: heat capacity 47.34 J/(mol K), or 23.668 J/(K·mol of atoms) (CrB type)."], "structure": {"cell": {"a": 3.279, "b": 8.683, "c": 3.155}, "sites": [["Ta", "4c", 0, 0.1455, 0.25], ["B", "4c", 0, 0.44, 0.25]], "relaxed_in": "r²SCAN", "starting_structure": "a measured one from the Crystallography Open Database"}, "ground_state": {"method": "r²SCAN", "program": "dft", "energy_above_hull_meV_per_atom": 0, "magnetic_order": "none"}, "notes_on_the_results": {"notes": ["The zone's boundary is listed only where a wave doubles the cell. The softest mode there has 98% of its kinetic energy on Ta, and moves the atoms mostly along c. Ta moves furthest."]}, "run_times": {"this_property": ["r²SCAN single point (4 atoms, 3,200 k-points): 5 s on 4 vCPUs (AMD EPYC).", "r²SCAN single point, 42 runs: from 11 s (4 atoms, 3,200 k-points) to 68 s (16 atoms, 800 k-points) on 16 vCPUs, summing to 28 min.", "phonopy, phonon spectrum and thermal properties from given force constants (4 atoms): 2 s on 4 vCPUs (Intel Xeon).", "phonopy, phonon density of states from given force constants (4 atoms): 1 s on 4 vCPUs (Intel Xeon).", "phonopy, phonon dispersion from given force constants (4 atoms): 1 s on 4 vCPUs (Intel Xeon).", "Together these used 7.6 vCPU-hours."]}}